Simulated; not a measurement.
{"formula": "RhPt9Al2", "space_group": "P4/mmm", "property": "electric field gradients and quadrupole couplings", "method": {"name": "r²SCAN", "program": "dft", "known_error": "In our tests on 74 crystals, none a known magnet or with a U, 83 quadrupole couplings lay typically 10% from the measured ones, but small ones can be far off, and in four salts with nearly degenerate d orbitals Fe's Mössbauer splittings were mostly 1.6 to 3 times too large."}, "notes": ["Spin–orbit coupling is left out, which can move the gradients at and beside Pt. In our tests it moved some heavy elements' by next to nothing, and Bi's in Bi₂Se₃ by over half.", "The gradients are those of the magnetic state, whose order, uneven filling of the orbitals or slight distortion can give a site a gradient or an asymmetry that the structure's symmetry forbids.", "The remaining notes are on the crystal's structure and ground state.", "The magnetic orders were compared without spin–orbit coupling, which is strong on Rh, and can change which is lowest.", "r²SCAN can give a metal moments that are too large, or that the real one lacks, and can choose the wrong order."], "caution": "Some of these results are doubtful; see the notes after them.", "values": {"sites": null}, "structure": {"cell": {"a": 3.905, "c": 11.678}, "sites": [["Rh", "1a", 0, 0, 0], ["Pt", "1c", 0.5, 0.5, 0], ["Pt", "2e", 0, 0.5, 0.5], ["Pt", "2h", 0.5, 0.5, 0.3348], ["Pt", "4i", 0, 0.5, 0.1695], ["Al", "2g", 0, 0, 0.3336]], "relaxed_in": "r²SCAN", "starting_structure": "a calculated one from the Alexandria database"}, "ground_state": {"method": "r²SCAN", "program": "dft", "energy_above_hull_meV_per_atom": 31, "magnetic_order": "ferromagnetic", "kind_of_order_is_decided_in_this_method": false}, "notes_on_the_results": {"notes": ["The gradients are for atoms at rest. Vzz is the tensor's principal value of largest size, in 10²¹ V/m², and η its asymmetry. A site's number counts its element's sites in the structure's order. None is given as a value, since a gradient at Pt didn't settle.", "The gradient at Pt1 didn't settle, since its Vzz of about +0.97 changes by 0.46 on a coarser mesh of k-points.", "At Pt2, Vzz = −14.2 at right angles to c and η = 0.18.", "At Pt3, Vzz = −12.2 along c and η = 0.", "At Pt4, Vzz = −7.09 at right angles to c and η = 0.04.", "By Löwdin's projections, Pt2's d orbitals hold 8.97 electrons, and dxy + dx²−y² − (dxz + dyz)/2 − dz² is +0.05, with z along the axis of Vzz; Pt3's d orbitals hold 8.97 electrons, and dxy + dx²−y² − (dxz + dyz)/2 − dz² is +0.06, with z along the axis of Vzz; Pt4's d orbitals hold 8.96 electrons, and dxy + dx²−y² − (dxz + dyz)/2 − dz² is +0.03, with z along the axis of Vzz. These counts move charge from anions to cations, so they compare only between sites with like neighbours, and to about 0.03 electron. A positive imbalance makes Vzz more positive, but uneven p orbitals, which aren't counted, often outweigh it.", "Vzz at other sites: Rh +2.01, Al −0.21.", "At another element's site that isn't called unsure, a coarser mesh of k-points may change the gradient by up to a quarter, or by 0.04 × 10²¹ V/m² where it is small.", "The remaining notes are on the crystal's structure and ground state.", "The magnetic order is undecided, since the lowest states are too close to rank with confidence."]}, "run_times": {"this_property": ["r²SCAN single point with electric field gradients, 2 runs (12 atoms, spin-polarised, 800 eV cutoff): 50 s (486 k-points) and 1.7 min (1,024 k-points) on 16 vCPUs (AMD EPYC).", "r²SCAN single point (12 atoms, 486 k-points, spin-polarised): 29 s on 16 vCPUs (Intel Xeon).", "Together these used 49 vCPU-minutes."]}}